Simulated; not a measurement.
{"formula": "LaVO4", "space_group": "P4/nbm", "property": "orbital make-up of the electronic states", "method": {"name": "r²SCAN, with Löwdin's projections of the states", "program": "our DFT code", "known_error": "In our tests on 61 crystals, our DFT code and VASP agreed within 0.05 eV on a centre and 1 point on a share nine times in ten, but another choice of orbitals often changes a share by 10 to 60% of itself, and typically moves a centre by 0.1 eV, or by 0.3 for an early metal's d and 0.7 for a metal's p."}, "notes": ["Our DFT code projects the states on free atoms' orbitals, made orthogonal by Löwdin's method, and our own script averages over energy, so counts and shares are approximate.", "A shell's centre is the mean energy of the middle 80% of its filled states, over all its element's atoms, and its marks are the means around their 10% and 90% points. Its count includes its share of the bonds, so a formally empty shell has one too.", "What a shell has below the lowest energy that is counted, as in the 2s bands of N, O and F, is left out, so its count can be short.", "Energies are from the valence-band top, and states are counted down to −12 eV. A shell may have gaps between its marks, so its centre is a mean and needn't be a level. Weight in a distant band can pull a mark far out, and the centre too.", "The shares of the highest filled and the lowest empty state are means over any states that are degenerate with them. Those within 0.3 eV can differ, since a flatter band nearby can outweigh that state.", "The rest of the states lies in shells that aren't named, such as most elements' outer s, or in no orbital, as between the atoms. Most metals' empty p shells aren't projected on, so their neighbours' counts and shares take in part of that weight.", "The d shell of La is wide enough to take in part of the neighbours' states, so its weight in the filled states can be too high.", "The f shell of La is empty in the free atom, so its count is mixed in from other states, and its weight in the filled states depends much on the projection.", "r²SCAN puts the empty f levels of La too low, so their share of the lowest empty states can be too high.", "The remaining notes are on the crystal's structure and ground state.", "In our tests on thirteen oxides of pentavalent V, the gap in r²SCAN was from 13% narrower than the measured one to 30% wider, and more often wider."], "caution": "The crystal's structure or ground state is in some doubt; see the notes after the results.", "structure": {"origin_choice": 2, "cell": {"a": 5.789, "c": 4.788}, "sites": [["La", "2a", 0.25, 0.25, 0], ["V", "2d", 0.75, 0.25, 0.5], ["O", "8m", 0.0877, 0.9123, 0.2705]], "relaxed_in": "r²SCAN", "starting_structure": "a guess, made by putting other elements into a known structure and scaling its cell"}, "values": {"filled_shells": {"La 5d": {"electrons_per_atom": 1.0, "centre_eV": -2.98, "lower_mark_eV": -4.1, "upper_mark_eV": -1.1}, "La 4f": {"electrons_per_atom": 0.2, "centre_eV": -2.04, "lower_mark_eV": -3.4, "upper_mark_eV": -0.6}, "V 3d": {"electrons_per_atom": 2.9, "centre_eV": -3.33, "lower_mark_eV": -4.1, "upper_mark_eV": -2.2}, "O 2p": {"electrons_per_atom": 4.7, "centre_eV": -2.24, "lower_mark_eV": -3.8, "upper_mark_eV": -0.5}}, "shares_within_0.3_eV_of_the_valence_band_top_percent": {"O 2p": 94, "La 5d": 2, "V 3d": 1, "La 4f": 1, "the rest": 1}, "shares_within_0.3_eV_of_the_conduction_band_bottom_percent": {"V 3d": 71, "O 2p": 17, "La 5d": 8, "La 4f": 3, "the rest": 1}, "shares_of_the_highest_filled_state_percent": {"O 2p": 96, "La 4f": 1, "V 3d": 1, "the rest": 1}, "shares_of_the_lowest_empty_state_percent": {"V 3d": 68, "La 5d": 19, "O 2p": 10, "La 4f": 1, "the rest": 3}}, "ground_state": {"method": "r²SCAN", "program": "our DFT code", "energy_above_hull_meV_per_atom": 69, "magnetic_order": "none"}, "notes_on_the_results": {"notes": ["The remaining notes are on the crystal's structure and ground state.", "The crystal's relaxation began in space group P2/c with 12 atoms in the primitive cell, and ended within 0.03 Å of the higher symmetry of space group P4/nbm.", "The crystal lies 69 meV per atom above another structure of this formula, one from the Materials Project in space group I4_1/amd.", "Another structure of this formula, a measured one (COD 2300278) in space group P2_1/c, lies 59 meV per atom below the crystal."]}, "run_times": {"this_property": ["Our DFT code, r²SCAN single point with density of states (12 atoms, 150 k-points, 1,200-point k-mesh for the density of states): 22 s on 16 vCPUs (AMD EPYC)."]}}